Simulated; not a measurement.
{"material": "amorphous Ba₀.₇Mg₀.₃O₁ on 4H-SiC", "family": "amorphous insulators on GaN and silicon carbide", "design": {"channel": "4H-SiC", "host": "Ba", "guest": "Mg", "share": 0.3, "nitrogen": 0}, "what": "one cell of amorphous Ba₀.₇Mg₀.₃O₁", "formula": "Ba35Mg15O50", "method": "Quenched from the melt with the learned potential PET-MAD, which also gave the vibrations, and relaxed with its cell in r²SCAN (our DFT code). The gap with vibrations is from one snapshot, so its difference from the gap at rest is noisy. A gap is at Γ. It passes over one filled level for every 20 anions, and up to as many empty ones that are spread over fewer than ten atoms. Our DFT code is version 0.2.0, and VASP is version 6.6.1, in our patched build r10. PET-MAD gives forces in two ways, as the gradient of its energy and by a quicker direct prediction, which needn't agree with it. This cell was quenched with the gradient, and the glasses in the method's own check against measurements with the direct forces. The optical permittivity is from r²SCAN in VASP.", "check_against_measurements": {"summary": "Barriers for holes were compared with 18 photoemission values from three groups, mostly of simple oxides on GaN. A change of insulator within one group's values was 0.63 eV off, against 1.03 eV for predicting no change, but among the metal oxides alone it was hardly better than predicting no change. Barriers for electrons failed the same check (1.6 eV off, no better than no change), and oxynitrides, the interface's own dipole and the other properties are unchecked.", "properties": {"barrier for holes": {"bar": "missed, with an error in a change of 0.63 eV, where 0.5 was allowed and predicting no change gives 1.03", "least_change_taken_as_resolved": "0.65 eV"}}, "failed": {"barrier for electrons": "an error in a change of 1.63 eV, against a bar of 0.50 and 1.60 for predicting no change"}}, "known_limit": "Against 12 measured cases on GaN and SiC, ten of this method's conduction edges were within about 0.8 eV, as often high as low. MgO's was about 3 eV too low, and that of an oxide of Al and Ti 1.5 eV too high. So a change in the barrier for electrons between insulators was no better than predicting none.", "caveats": ["By our own rule, a cell is partly crystallised if its cations' strongest Bragg peak is over half a perfect crystal's. Glassy ones have 0.15 to 0.4 of it, and some lie between.", "The hybrid's gaps of these glasses can miss those of real films by about 2 eV either way. Silica's is 9.9 eV against a measured 8.9 (Afanas'ev and Stesmans, 2000), and MgO's barriers on GaN are 2.3 eV for holes and 0.1 for electrons, against a measured 1.2 and 2.8 (Supardan and colleagues, 2019)."], "quench_ps": 13.8, "partly_crystallised": false, "density_g_cm3": 4.591, "optical_permittivity_zz": 3.354, "gap_ev": {"r2scan": 2.303, "hse06": 3.179, "dielectric_dependent_pbe0": 4.278, "dielectric_dependent_pbe0_with_vibrations": 4.289}, "cations": {"Ba": {"anions_around": 5.114, "median_bond_angstrom": 2.687}, "Mg": {"anions_around": 3.933, "median_bond_angstrom": 1.992}}, "largest_force_left_ev_angstrom": 0.038, "structure_from_learned_potential": {"lattice_angstrom": [[12.959, 0.0, 0.0], [0.0, 12.959, 0.0], [0.0, 0.0, 12.959]], "sites_fractional": [["Ba", 0.3831, 0.0766, 0.2479], ["O", 0.0473, 0.7162, 0.9011], ["O", 0.7988, 0.4904, 0.095], ["Mg", 0.4632, 0.8467, 0.5807], ["Ba", 0.2471, 0.5938, 0.224], ["Ba", 0.6262, 0.3277, 0.6711], ["Ba", 0.2572, 0.915, 0.462], ["Ba", 0.4276, 0.2675, 0.4724], ["O", 0.2908, 0.4045, 0.3593], ["O", 0.5717, 0.4518, 0.0938], ["O", 0.9639, 0.0199, 0.7724], ["Ba", 0.0952, 0.4086, 0.3522], ["O", 0.7327, 0.5687, 0.5633], ["Mg", 0.256, 0.8557, 0.21], ["O", 0.0284, 0.9233, 0.0084], ["Ba", 0.1762, 0.559, 0.86], ["Ba", 0.06, 0.7514, 0.3481], ["O", 0.572, 0.6217, 0.4026], ["Ba", 0.9672, 0.5976, 0.0584], ["Ba", 0.1761, 0.927, 0.7425], ["O", 0.617, 0.0668, 0.272], ["O", 0.8441, 0.5919, 0.8634], ["Mg", 0.1327, 0.8115, 0.9824], ["O", 0.5767, 0.1402, 0.5], ["Ba", 0.9155, 0.9087, 0.579], ["Ba", 0.1775, 0.6452, 0.5915], ["Mg", 0.4487, 0.5458, 0.0682], ["O", 0.426, 0.2463, 0.6689], ["Ba", 0.8832, 0.3277, 0.0206], ["Ba", 0.4704, 0.5627, 0.5839], ["Ba", 0.4243, 0.771, 0.8314], ["O", 0.909, 0.7428, 0.1864], ["Mg", 0.6975, 0.4039, 0.168], ["Mg", 0.0027, 0.8577, 0.1415], ["Ba", 0.0834, 0.1087, 0.2492], ["Ba", 0.1656, 0.3471, 0.0513], ["O", 0.3244, 0.3968, 0.8821], ["Ba", 0.6788, 0.498, 0.9282], ["O", 0.7056, 0.4491, 0.314], ["O", 0.539, 0.7412, 0.6438], ["Ba", 0.6361, 0.0923, 0.9124], ["O", 0.5532, 0.4889, 0.752], ["Mg", 0.952, 0.6733, 0.794], ["O", 0.8739, 0.7683, 0.4231], ["O", 0.6919, 0.822, 0.2702], ["Ba", 0.351, 0.0059, 0.9775], ["Ba", 0.4733, 0.7694, 0.3034], ["Mg", 0.6024, 0.0128, 0.416], ["O", 0.7243, 0.9706, 0.5058], ["O", 0.5044, 0.125, 0.0687], ["Mg", 0.5817, 0.1866, 0.1853], ["Mg", 0.6623, 0.5071, 0.4483], ["Ba", 0.8715, 0.1974, 0.7216], ["O", 0.3466, 0.9, 0.6504], ["O", 0.1052, 0.8248, 0.5508], ["Ba", 0.6824, 0.7779, 0.478], ["Ba", 0.7074, 0.2574, 0.3885], ["O", 0.0218, 0.5588, 0.7195], ["O", 0.8718, 0.762, 0.6996], ["O", 0.3428, 0.432, 0.1237], ["Mg", 0.704, 0.101, 0.5762], ["O", 0.7561, 0.9853, 0.0105], ["Mg", 0.8426, 0.8419, 0.2898], ["Mg", 0.4171, 0.5064, 0.8211], ["O", 0.0832, 0.5738, 0.4355], ["O", 0.3921, 0.9034, 0.157], ["Ba", 0.4924, 0.4731, 0.2915], ["O", 0.5021, 0.962, 0.8707], ["Ba", 0.8263, 0.0793, 0.1585], ["Ba", 0.0644, 0.0928, 0.9299], ["O", 0.2121, 0.9807, 0.2842], ["Ba", 0.7444, 0.632, 0.2328], ["O", 0.7144, 0.2552, 0.153], ["Ba", 0.9159, 0.6105, 0.5486], ["O", 0.2387, 0.1071, 0.835], ["O", 0.4587, 0.5989, 0.9313], ["O", 0.0328, 0.4249, 0.9194], ["Ba", 0.2622, 0.2787, 0.7503], ["O", 0.0876, 0.4739, 0.1725], ["O", 0.1421, 0.7821, 0.1366], ["Ba", 0.8761, 0.8866, 0.8885], ["O", 0.2521, 0.8453, 0.8986], ["O", 0.4319, 0.6304, 0.186], ["O", 0.817, 0.3586, 0.8264], ["O", 0.8017, 0.2152, 0.549], ["Mg", 0.9267, 0.4683, 0.8178], ["O", 0.6795, 0.1256, 0.7236], ["O", 0.3209, 0.5799, 0.7202], ["Ba", 0.4497, 0.3127, 0.0154], ["O", 0.9455, 0.9484, 0.2512], ["O", 0.5667, 0.397, 0.4923], ["Ba", 0.4775, 0.063, 0.6879], ["O", 0.4883, 0.9146, 0.4532], ["O", 0.2405, 0.2147, 0.1892], ["O", 0.4705, 0.2668, 0.2568], ["Ba", 0.697, 0.657, 0.7266], ["O", 0.9927, 0.1836, 0.0886], ["Mg", 0.3281, 0.3257, 0.236], ["Ba", 0.5973, 0.9237, 0.1275], ["O", 0.2733, 0.7647, 0.3401]]}, "structure_after_r2scan": {"lattice_angstrom": [[12.732, -0.555, 0.09], [-0.555, 13.003, 0.17], [0.09, 0.17, 13.072]], "sites_fractional": [["Ba", 0.4106, 0.0545, 0.2617], ["O", 0.0346, 0.7659, 0.8825], ["O", 0.8043, 0.4906, 0.0856], ["Mg", 0.4828, 0.8639, 0.5831], ["Ba", 0.2968, 0.6829, 0.1011], ["Ba", 0.6185, 0.3342, 0.6618], ["Ba", 0.2583, 0.9022, 0.4797], ["Ba", 0.4103, 0.2395, 0.4734], ["O", 0.2442, 0.2836, 0.339], ["O", 0.5729, 0.4328, 0.0733], ["O", 0.9825, 0.0744, 0.8075], ["Ba", 0.1087, 0.4169, 0.3182], ["O", 0.7082, 0.5574, 0.5689], ["Mg", 0.2397, 0.8642, 0.2363], ["O", 0.045, 0.9517, 0.0159], ["Ba", 0.1757, 0.603, 0.8562], ["Ba", 0.0565, 0.6856, 0.3028], ["O", 0.5458, 0.6106, 0.4128], ["Ba", 0.9571, 0.6165, 0.0435], ["Ba", 0.1763, 0.918, 0.7596], ["O", 0.6301, 0.0649, 0.2749], ["O", 0.8435, 0.6013, 0.8551], ["Mg", 0.1246, 0.8319, 0.9877], ["O", 0.5603, 0.1252, 0.4982], ["Ba", 0.9295, 0.8956, 0.5496], ["Ba", 0.173, 0.6391, 0.5823], ["Mg", 0.455, 0.5211, 0.0656], ["O", 0.4172, 0.2586, 0.6647], ["Ba", 0.8868, 0.3271, 0.0225], ["Ba", 0.4694, 0.5548, 0.5994], ["Ba", 0.4305, 0.7734, 0.8244], ["O", 0.8998, 0.7541, 0.1727], ["Mg", 0.6953, 0.4052, 0.1624], ["Mg", 0.0019, 0.8788, 0.1472], ["Ba", 0.1194, 0.1247, 0.2525], ["Ba", 0.1742, 0.3913, 0.0493], ["O", 0.3084, 0.3729, 0.8898], ["Ba", 0.6906, 0.4698, 0.9137], ["O", 0.6857, 0.4638, 0.3024], ["O", 0.5369, 0.7448, 0.642], ["Ba", 0.6507, 0.083, 0.9185], ["O", 0.5407, 0.4967, 0.779], ["Mg", 0.949, 0.6965, 0.7776], ["O", 0.8832, 0.7575, 0.4197], ["O", 0.6932, 0.817, 0.2799], ["Ba", 0.3561, 0.9928, 0.9993], ["Ba", 0.4487, 0.7457, 0.3204], ["Mg", 0.6042, 0.0051, 0.4179], ["O", 0.7098, 0.9672, 0.5208], ["O", 0.5244, 0.1085, 0.0693], ["Mg", 0.5957, 0.1821, 0.1803], ["Mg", 0.6456, 0.5068, 0.4423], ["Ba", 0.8703, 0.2118, 0.7168], ["O", 0.364, 0.9027, 0.6621], ["O", 0.1114, 0.8278, 0.5956], ["Ba", 0.6812, 0.7694, 0.4753], ["Ba", 0.6891, 0.2635, 0.386], ["O", 0.0211, 0.5806, 0.7159], ["O", 0.8626, 0.7646, 0.6786], ["O", 0.3515, 0.4124, 0.1378], ["Mg", 0.6877, 0.102, 0.5821], ["O", 0.7687, 0.9905, 0.0308], ["Mg", 0.8496, 0.8323, 0.2901], ["Mg", 0.3937, 0.4981, 0.8341], ["O", 0.0714, 0.5417, 0.4467], ["O", 0.3817, 0.8761, 0.1687], ["Ba", 0.4766, 0.4592, 0.2907], ["O", 0.5083, 0.946, 0.8872], ["Ba", 0.8359, 0.0879, 0.1827], ["Ba", 0.1055, 0.1267, 0.9571], ["O", 0.2274, 0.9892, 0.311], ["Ba", 0.7013, 0.6395, 0.1961], ["O", 0.73, 0.2624, 0.1605], ["Ba", 0.9029, 0.5972, 0.5458], ["O", 0.2765, 0.0965, 0.8353], ["O", 0.382, 0.5899, 0.9517], ["O", 0.0336, 0.4644, 0.9292], ["Ba", 0.2517, 0.2723, 0.7473], ["O", 0.1198, 0.5438, 0.1665], ["O", 0.1359, 0.8062, 0.1385], ["Ba", 0.8918, 0.9188, 0.8941], ["O", 0.2595, 0.8152, 0.9213], ["O", 0.4879, 0.6299, 0.1648], ["O", 0.8306, 0.3627, 0.8242], ["O", 0.7823, 0.2287, 0.5474], ["Mg", 0.9335, 0.4865, 0.8182], ["O", 0.6657, 0.1374, 0.7275], ["O", 0.3082, 0.5655, 0.7202], ["Ba", 0.4318, 0.2782, 0.0091], ["O", 0.9491, 0.9577, 0.2592], ["O", 0.5518, 0.3836, 0.4825], ["Ba", 0.4553, 0.0732, 0.7246], ["O", 0.4827, 0.8988, 0.4393], ["O", 0.2796, 0.1746, 0.1221], ["O", 0.4815, 0.2515, 0.2561], ["Ba", 0.6925, 0.6645, 0.7298], ["O", 0.0196, 0.2271, 0.11], ["Mg", 0.3331, 0.2801, 0.2182], ["Ba", 0.6055, 0.9109, 0.1365], ["O", 0.2455, 0.758, 0.3493]]}, "run_times": ["r²SCAN and HSE06 on the channel's crystal in our DFT code (8 atoms): 8 s on 16 vCPUs (Intel Xeon).", "melt and quench of the insulator on the channel with PET-MAD, 10 runs (272 atoms): 622 to 1,940 s each on 16 vCPUs (AMD EPYC, Intel Xeon).", "r²SCAN relaxation of the stack in our DFT code, 10 runs (368 atoms): 231 to 931 s each on 16 vCPUs (AMD EPYC, Intel Xeon).", "melt, quench and vibrations of the glass with PET-MAD, on its energy's gradient, 6 runs (100 atoms): 2,851 to 3,107 s each on 4 vCPUs (AMD EPYC).", "r²SCAN relaxation of the glass in our DFT code, 6 runs (100 atoms): 219 to 589 s each on 16 vCPUs (AMD EPYC).", "levels of the glass in our DFT code, once with HSE06 and twice with dielectric-dependent PBE0, 6 runs (100 atoms): 309 to 844 s each on 16 vCPUs (AMD EPYC, Intel Xeon)."]}